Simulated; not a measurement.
{"formula": "SrFe2P2", "space_group": "I4/mmm", "property": "surface energy and work function", "of": {"face": "(0 0 1)", "termination": "half a plane of Sr, with P at 1.76 Å beneath it as cut"}, "method": {"name": "r²SCAN on a slab", "program": "dft", "known_error": "In our r²SCAN tests on four faces of Fe and Ni, work functions were 0.25 to 1.0 eV too low, and Fe's mean surface energy matched measurement; other magnets' are untested."}, "notes": ["The slab was started in the crystal's magnetic order, and no other was tried at the face.", "The surface stress is rough: in our test on one face of a metal, it went from 0.8 to 1.9 N/m with the mesh and the thickness.", "The moments are sizes, for each element's outermost atoms, however deep those lie. Each is within a sphere whose radius is about 0.4 of its atom's shortest bond, so a change in that bond at the face changes the value by that alone.", "The cut leaves half of one plane on each side, and a face that ends in a whole plane can have very different values.", "The cut breaks 27.0 Sr–P (3.20 to 3.27 Å) bonds per nm², for the two new faces together.", "The slab is bare and stoichiometric. A learned potential (PET-OMat) chose its cut and starting positions, from which r²SCAN relaxed it. A reconstruction may have been missed, and no other thickness was tried.", "The remaining notes are on the crystal's structure and ground state.", "In square sheets of Fe in tetrahedra, r²SCAN gives moments that are too large, and often a gap. Real crystals with such sheets are mostly metals, with smaller moments or, as in FeSe and LiFeAs, no magnetic order.", "r²SCAN can give a metal moments that are too large, or that the real one lacks, and can choose the wrong order."], "caution": "Some of these results are doubtful; see the notes after them.", "values": {"surface_energy_J_per_m2": 0.85, "work_function_eV": 1.48, "tensile_surface_stress_averaged_over_directions_N_per_m": 0.3, "outer_atoms_move_out_from_slab_middle_A": {"Sr": -0.4}, "moment_within_spheres_of_topmost_atoms_μB": {"Fe": 2.51}, "their_moment_within_spheres_in_the_crystal_μB": {"Fe": 2.43}}, "structure": {"cell": {"a": 3.847, "c": 11.981}, "sites": [["Sr", "2a", 0, 0, 0], ["Fe", "4d", 0, 0.5, 0.25], ["P", "4e", 0, 0, 0.3536]], "relaxed_in": "r²SCAN", "starting_structure": "a calculated one from the Materials Project", "slab": {"atoms": 20, "thickness_A": 12.0, "surface_cell": {"a": 5.35, "b": 5.52, "gamma": 90.0}}}, "ground_state": {"method": "r²SCAN", "program": "dft", "energy_above_hull_meV_per_atom": 0, "magnetic_order": "antiferromagnetic"}, "notes_on_the_results": {"notes": ["Those differ slightly, which adds to the error of any difference between the runs, and can by itself fail a check.", "The remaining notes are on the crystal's structure and ground state.", "In its magnetic order, a distortion strains the crystal by up to 1.6%, which is averaged out in the structure that is given."]}, "run_times": {"this_property": ["The learned potential PET-OMat, first guess at the structure, which DFT may not use (10 atoms): 12 s on 4 vCPUs (AMD EPYC).", "The learned potential PET-OMat, screening and relaxations of candidate slabs, 3 runs (at most 96 atoms): from 50 s (1 face) to 1.8 min (12 faces) on 16 vCPUs (AMD EPYC), summing to 3.8 min.", "r²SCAN relaxation in a fixed cell, 4 runs (spin-polarised, cell with vacuum): from 44 s (20 atoms, 49 k-points, 5 steps) to 3.0 min (30 atoms, 30 k-points, 7 steps) on 16 vCPUs (AMD EPYC), summing to 6.2 min.", "r²SCAN single point (20 atoms, 110 k-points, spin-polarised, cell with vacuum): 1.9 min on 16 vCPUs (AMD EPYC).", "r²SCAN single point, 6 runs (spin-polarised): from 29 s (10 atoms, 1,210 k-points) to 2.9 min (30 atoms, 72 k-points, cell with vacuum) on 16 vCPUs (AMD EPYC), summing to 7.3 min.", "Together these used 5.1 vCPU-hours.", "These runs were for 4 cuts of its faces together."]}}